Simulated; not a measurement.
{"step": "H2* + F* → HF* + H*", "face": "ZrSi₂(021)", "about": "Part of a network of reactions for the thermal atomic layer deposition of ZrSi2 on itself. The slab was cut from the crystal at rev-vdW-DF2's lattice (a = 3.698, b = 14.789, c = 3.674 Å), and is 8.9 Å thick, with its lowest 56% of atoms held and Si outermost. In rev-vdW-DF2 it had the lowest surface energy, by only 2.8%, of 36 endings of 9 low-index faces that aren't polar, each in its smallest cell, at chemical potentials midway between those of the film's equilibria with its two neighbouring solids. In rev-vdW-DF2's tests of this slab with Cl, CO and an adatom, a finer k-mesh than the energies' moved an energy of adsorption by up to 0.02 eV (1.3%), a wider cell (where the site was the same) by 0.03 eV (2.3%), and more held layers by 0.10 eV (7.1%), where the percentages are of those energies' mean size. By rev-vdW-DF2's static energies this ending would take up more Si even at the film's Si-poor limit, so a lone fragment here binds to a face that would probably be partly covered.", "method": "Plane-wave PAW DFT in our DFT code. rev-vdW-DF2 made the structures and vibrations, from starts that learned potentials proposed, and r²SCAN+rVV10, optB88-vdW and RPBE are single points on those structures. optB88-vdW is close kin to rev-vdW-DF2, so their agreement shows little, and RPBE has no dispersion, so it binds large fragments too weakly. A star marks what is adsorbed. Each fragment is alone in its cell on a clean face, where a film that grows is crowded and rough. Energies are electronic, with no zero-point energy unless they say so. The slab is Zr18Si36, with its lowest 30 atoms held, in a cell of 0.92 nm² by 27.5 Å, with a dipole correction. Its k-mesh is 2×2 shifted for structures and 3×3 for energies, which are extrapolated from a Gaussian smearing of 0.2 eV. Each energy had a search for lower electronic states. rev-vdW-DF2's also tested for a magnet, and the other methods have spin only where it found one. Wavenumbers are with the slab held still, so by the reduced mass the stretch of a bond to one of its atoms is too low, by up to about half where that atom is much the lighter. Reactants and products are each at their lowest found, and apart, from runs that aren't among those timed here. For a metal complex that any cycle doses, a whole silane, H2, O2, O3 and N2O, that is only among the forms in which it lands from the gas. Atoms count as bonded within 1.22 times the sum of their covalent radii plus 0.1 Å, and hollows of different stacking aren't told apart.", "search": "The learned potential PET-MAD began 18 scans and 40 guesses with the bonds half made, and refined the lowest, which it also tried at 24 other places. Another learned potential climbed from 32 copies of the lowest tops. DFT tried 2 of the lowest paths, and a lower one may exist. Moves between sites and conformers are taken to be faster than the step. One calculator jumped between all these structures, which is the likely cause of any warning on its trajectory's energy.", "known_errors": ["Against 15 barriers of small molecules on Ru, Rh, Ir and NiAl, derived from measurements (three are those of functionals that match molecular beams, one of them RPBE), the mean absolute error was 0.41 eV (46% of the mean size) in rev-vdW-DF2, 0.50 (55%) in r²SCAN+rVV10, 0.35 (39%) in optB88-vdW and 0.16 (18%) in RPBE. On average rev-vdW-DF2 put the 7 from the gas 0.56 eV (77%) too low, the 5 splittings on the surface 0.29 eV (31%) too low and the 3 recombinations 0.28 eV (22%) too high. In rev-vdW-DF2, 29 differences between them of over 0.2 eV (0.87 on average) were 58% off, and 86% had the right sign. So rev-vdW-DF2 missed our pass mark (0.2 eV and 25%, with differences under 50% off and 85% right in sign). RPBE met it. Trends between faces are barely tested. No measured case had a halogen, a precursor or a large ligand, or was on Mo or a silicide.", "A random 162 steps were searched again on PET-MAD alone, about three times as hard and from another seed. In rev-vdW-DF2 its top was over 0.1 eV lower (about 14% of a typical barrier) in 24, and that much higher in 11. Only 10 of the lower ones were converged saddles that lead to the products, and those were at most 0.5 eV lower.", "As a test of the program alone, VASP made r²SCAN+rVV10 single points on the same structures for 1099 steps of smaller fragments without spin. Its barriers differed from our DFT code's by a mean 0.004 eV (0.6% of their mean size), and by at most 0.03."], "outcome": "The top is a saddle that was converged on DFT's forces, with a negative curvature along its mode. DFT relaxations from its two sides gave the structures before and after it. Those could stop at 0.05 eV/Å, so either may be a shelf and no true minimum.", "top_above_the_reactants_eV": {"rev-vdW-DF2": 1.14, "r²SCAN+rVV10": 1.21, "optB88-vdW": 1.16, "RPBE": 1.12, "range": "0.09 eV, 8% of their mean size (0.07 eV without RPBE)"}, "reaction_energy_eV": {"rev-vdW-DF2": 0.62, "r²SCAN+rVV10": 0.63, "optB88-vdW": 0.67, "RPBE": 0.54, "range": "0.13 eV, 21% of their mean size (0.05 eV without RPBE)", "signs": "agree"}, "rates": {"about": "By transition-state theory, at kT/h over the highest in free energy of the top and the two sides, with no tunnelling, diffusion or count of equivalent paths. Where two fragments meet, a constant is per site, and is to be multiplied by both coverages. The adsorbate's atoms vibrate harmonically on a rigid slab, with imaginary modes and those under 50 cm⁻¹ raised to that, which understates the entropy of what is loosely bound.", "°C": [200, 300, 400], "forward": {"rev-vdW-DF2_zero_point_change_to_the_top_eV": -0.04, "rev-vdW-DF2_prefactor_over_the_top_at_300_°C_per_s": "7.3e+12", "log10_rate_constant_per_s": {"rev-vdW-DF2": [1.2, 3.2, 4.7], "r²SCAN+rVV10": [0.4, 2.6, 4.1], "optB88-vdW": [1.0, 3.1, 4.5], "RPBE": [1.4, 3.4, 4.8], "range": [1.0, 0.8, 0.7], "range_without_RPBE": [0.8, 0.6, 0.6]}}, "backward": {"rev-vdW-DF2_zero_point_change_to_the_top_eV": -0.03, "rev-vdW-DF2_prefactor_over_the_top_at_300_°C_per_s": "5.1e+12", "log10_rate_constant_per_s": {"rev-vdW-DF2": [7.5, 8.4, 9.1], "r²SCAN+rVV10": [6.7, 7.8, 8.6], "optB88-vdW": [7.8, 8.6, 9.3], "RPBE": [6.8, 7.8, 8.6], "range": [1.1, 0.8, 0.7], "range_without_RPBE": [1.1, 0.8, 0.7]}}}, "in_rev-vdW-DF2": {"apart": {"H2*": "H to 1 Zr (×2)", "F*": "F to 1 Si and 1 Zr", "HF*": "F to 1 Zr", "H*": "H to 1 Si and 1 Zr"}, "along_the_path": {"before": {"eV_against_the_top_on_the_structures_mesh": -0.47, "parting_H1–H2_Å": 0.75, "forming_H1–F3_Å": 2.68, "bonded": "F to 1 Zr"}, "top": {"eV_against_the_top_on_the_structures_mesh": 0.0, "parting_H1–H2_Å": 0.86, "forming_H1–F3_Å": 1.42, "bonded": "H to 1 Si; F to 1 Zr"}, "after": {"eV_against_the_top_on_the_structures_mesh": -0.28, "parting_H1–H2_Å": 1.32, "forming_H1–F3_Å": 0.99, "bonded": "H to 1 Si; F to 1 Zr"}}, "at_the_top": {"bonds_to_the_slab_Å": {"H2–Si(s)": [1.77], "F3–Zr(s)": [2.08]}, "own_bonds_Å": {"H1–H2": 0.86}, "bader_charge_e": -0.74, "bader_charges_e": {"H1": 0.32, "H2": -0.34, "F3": -0.72}, "work_function_eV": {"clean": 4.95, "with_it": 4.94}, "d_band_centre_of_the_bonded_atoms_when_clean_eV": 1.31, "largest_move_of_a_slab_atom_Å": 0.41, "wavenumbers_cm-1": "371i 102 200 269 462 754 840 1241 2619", "structure_Å": "H1 0.00 0.00 1.08; H2 0.71 -0.48 1.02; F3 -1.18 0.79 1.09; Si(s) 0.75 -0.51 -0.74; Zr(s) -1.62 1.09 -0.92"}}, "run_times": ["a search for a fragment's poses with the learned potential PET-MAD (56 atoms): 111 s on 16 vCPUs (AMD EPYC).", "a search for a step's saddles with the learned potential PET-MAD (57 atoms): 1,186 s on 16 vCPUs (AMD EPYC).", "rev-vdW-DF2 search for a saddle and its ends in our DFT code, with the learned potential PET-MAD choosing the steps (57 atoms): 441 s on 16 vCPUs (AMD EPYC).", "rev-vdW-DF2 relaxation of a slab in our DFT code (54 atoms): 18 s on 16 vCPUs (AMD EPYC).", "rev-vdW-DF2 single point on a slab in our DFT code, with a search for lower electronic states, 3 runs (54 to 57 atoms): 10 to 330 s each on 16 vCPUs (AMD EPYC, Intel Xeon).", "r²SCAN+rVV10 single point on a slab in our DFT code, with a search for lower electronic states, 2 runs (54 to 57 atoms): 67 to 227 s each on 16 vCPUs (AMD EPYC, Intel Xeon).", "optB88-vdW single point on a slab in our DFT code, with a search for lower electronic states, 2 runs (54 to 57 atoms): 42 to 75 s each on 16 vCPUs (Intel Xeon).", "RPBE single point on a slab in our DFT code, with a search for lower electronic states, 2 runs (54 to 57 atoms): 21 to 42 s each on 16 vCPUs (AMD EPYC, Intel Xeon).", "searches for saddles and their ends with a learned potential, and not DFT (57 atoms): 19 s on one shared H100.", "rev-vdW-DF2 force constants of an adsorbate by finite differences in our DFT code (57 atoms): 154 s on 16 vCPUs (AMD EPYC)."]}